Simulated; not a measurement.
{"formula": "Sr2MgTaO6", "space_group": "Fm-3m", "property": "relaxed structure and formation energy", "method": {"name": "r²SCAN", "program": "dft", "known_error": "On oxides and halides in our tests, it missed measured formation enthalpies by 0.07 eV per atom and volumes by 1% on average. Its competing phases and elements may have used any of our builds. Put on one zero, their energies agreed within 0.13 meV per atom in nine of ten, but about one magnetic run in fifty ended in another state."}, "notes": ["A learned potential took the relaxation's first steps, and DFT finished it. No distortion of lower symmetry was looked for, except any that an order of spins or orbitals brings, so the crystal may be unstable against one.", "The values with spin–orbit coupling rest on a further run, with no atom moved and the spins started along c. All the others leave it out.", "The hull is built from a list of measured and predicted phases of these elements, in the same method. Most of those were relaxed by a learned potential and then loosely by DFT, which in a few left the potential's cell as it was.", "In our tests the cohesive energies of 22 transition metals missed by 0.4 eV per atom on average, and a compound carries its elements' errors in proportion.", "The states at the Fermi level are averaged over about 0.1 eV.", "The formation energy is relative to fcc Sr (ferromagnetic in r²SCAN, unlike the real metal; the moments lower that metal by about 8 meV per Sr atom), hcp Mg, bcc Ta and O₂ molecules.", "Our list of phases has no other structure of this formula, so none was compared.", "r²SCAN can give a metal moments that are too large, or that the real one lacks, and can choose the wrong order."], "caution": "Some of these results are doubtful; see the notes after them.", "structure": {"cell": {"a": 8.006}, "sites": [["Sr", "8c", 0.25, 0.25, 0.25], ["Mg", "4a", 0, 0, 0], ["Ta", "4b", 0.5, 0.5, 0.5], ["O", "24e", 0.2538, 0, 0]], "relaxed_in": "r²SCAN", "before_relaxation": {"source": "a calculated one from the Alexandria database", "space_group": "Fm-3m", "cell": {"a": 8.089}, "sites": [["Sr", "8c", 0.25, 0.25, 0.25], ["Mg", "4a", 0, 0, 0], ["Ta", "4b", 0.5, 0.5, 0.5], ["O", "24e", 0.2541, 0, 0]]}}, "values": {"formation_energy_eV_per_atom": -3.013, "energy_above_hull_meV_per_atom": 87, "cohesive_energy_eV_per_atom": 6.04, "band_gap_eV": 0.0, "states_at_fermi_level_per_eV_per_atom": 0.33, "unenhanced_sommerfeld_coefficient_mJ_per_K2_per_mol_of_atoms": 0.78, "density_g_per_cm3": 6.17, "volume_Å3_per_atom": 12.83, "magnetic_order": "ferromagnetic", "kind_of_order_is_decided_in_this_method": true, "net_moment_μB_per_formula_unit": 1.0, "formation_energy_with_spin_orbit_eV_per_atom": -3.012, "band_gap_with_spin_orbit_eV": 0.0, "states_at_fermi_level_with_spin_orbit_per_eV_per_atom": 0.34, "dimensions_of_bonding": 3, "is_polar": false, "nearest_neighbours_Å": {"Ta–O": 1.97, "Mg–O": 2.03, "Sr–O": 2.83}, "neighbours": {"Sr": "12 O at 2.83 Å [SrO₁₂ cuboctahedron]", "Mg": "6 O at 2.03 Å [MgO₆ octahedron]", "Ta": "6 O at 1.97 Å [TaO₆ octahedron]", "O": "1 Ta at 1.97 Å, 1 Mg at 2.03 Å and 4 Sr at 2.83 Å"}, "shortest_distances_of_other_pairs_Å": {"Sr–Mg": 3.47, "Sr–Ta": 3.47}, "lowest_mixture_of_other_formulas": [{"formula": "Sr3MgTa2O9", "space_group": "P-3c1", "share_of_atoms": 0.75, "formation_energy_eV_per_atom": -3.318, "structure_is_from": "our own calculations"}, {"formula": "SrO2", "space_group": "C2/c", "share_of_atoms": 0.15, "formation_energy_eV_per_atom": -2.097, "structure_is_from": "OQMD"}, {"formula": "MgO", "space_group": "Fm-3m", "share_of_atoms": 0.1, "formation_energy_eV_per_atom": -2.973, "structure_is_from": "the Materials Project"}], "energy_above_that_mixture_meV_per_atom": 87}, "notes_on_the_results": {"notes": ["Through its 12 O, Sr shares faces with 6 Sr, 4 Mg and 4 Ta, and corners with 12 Sr. Through its 6 O, Mg shares faces with 8 Sr, and corners with 6 Ta. Through its 6 O, Ta shares faces with 8 Sr, and corners with 6 Mg.", "The SrO₂ in the mixture lies 9 meV per atom below a measured form, which is in space group I4/mmm (COD 1010114).", "The crystal's carriers and moments are those of holes in its anions' p bands. A functional without exact exchange spreads such holes too far, and so can a hybrid on the same symmetric structure. A real crystal would probably trap them, on single anions or in bonds between two, and not be a magnetic metal."]}, "run_times": {"relaxation_and_ground_state": ["The learned potential PET-MAD, first guess at the structure, which DFT may not use (10 atoms): 9 s on 4 vCPUs (AMD EPYC).", "r²SCAN single point, 14 runs: from 6 s (10 atoms, 4×4×4 k-mesh, spin-polarised) to 37 s (20 atoms, 108 k-points, spin-polarised, light settings) on 4 vCPUs (AMD EPYC), summing to 4.3 min.", "r²SCAN relaxation (10 atoms, 7×7×7 k-mesh, spin-polarised, 4 steps): 9 s on 16 vCPUs (AMD EPYC).", "r²SCAN single point with band energies (10 atoms, 9×9×9 k-mesh, bands at 72 k-points, spin-polarised): 8 s on 16 vCPUs (AMD EPYC).", "r²SCAN single point with band energies (10 atoms, 9×9×9 k-mesh, bands at 2 k-points, spin-polarised): 13 s on 4 vCPUs (AMD EPYC).", "r²SCAN single point with density of states (10 atoms, 5×5×5 k-mesh, 10×10×10 k-mesh for the density of states, spin-polarised): 12 s on 4 vCPUs (AMD EPYC).", "r²SCAN+SOC single point with density of states (10 atoms, 5×5×5 k-mesh, 10×10×10 k-mesh for the density of states): 16 s on 16 vCPUs (AMD EPYC).", "Together these used 28 vCPU-minutes."]}}